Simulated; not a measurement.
{"formula": "Sc6GeSi2Se3", "space_group": "C2/m", "property": "optical response and colour of a metal", "method": {"name": "r²SCAN", "program": "dft", "known_error": "In our tests on 21 metals, its reflectance near 633 nm missed the measured one by 4 percentage points in the median, but by 19 to 28 in copper, TiN and AuAl₂, and in an earlier test by 38 in VN."}, "notes": ["The spectrum is that of independent particles, without local fields or spin–orbit coupling. The free electrons' damping isn't calculated, but taken as 0.1 eV. The transitions between bands are smeared by 0.1 eV, and their lifetimes, which would smooth peaks and dips, are left out.", "A reflectance is a flat surface's at normal incidence, and the colour is that of its mirror reflection in daylight. They and ε are means over polarisations. The film is free-standing and has that mean ε, and the sunlight is AM1.5G. The sphere is far smaller than the wavelength, and a value for a range is a mean over photon energy.", "The lowest plasmon is taken as the first energy at which ε₁ rises through zero with an ε₂ under 2, or under 5 if that zero is sharp. The strongest peak of energy loss can lie far higher. Over 8 eV ε₁ often grazes zero, so the plasmon can be many eV wide, and another zero could have counted. Its energy hasn't been tested against measurement."], "values": {"unscreened_plasma_energy_of_free_electrons_eV": 2.58, "least_unscreened_plasma_energy_over_polarisations_eV": 2.32, "polarisation_of_plasmon_and_onset": "in the direction in which the crystal conducts best", "lowest_plasmon_eV": 17.45, "interband_onset_eV": null, "reflectance_percent": {"450 nm": 37, "550 nm": 40, "633 nm": 44, "650 nm": 45}, "permittivity_at_633_nm": {"ε1": 3.1, "ε2": 13}, "interband_ε2": {"0.5 eV": 15, "0.75 eV": 16, "1 eV": 15, "1.25 eV": 18, "1.5 eV": 18, "2 eV": 13, "3 eV": 10, "5 eV": 7.8}, "colour_CIELAB": {"L*": 70, "a*": 2, "b*": 3, "C*": 4}, "sunlight_absorbed_by_an_opaque_piece_percent": 56, "daylight_through_a_10_nm_film_percent": 36, "width_of_hyperbolic_range_eV": 0.0, "absorption_of_a_small_sphere_in_water_um2_per_um3": {"400 to 700 nm": 17, "700 to 1350 nm": 5.7}, "mean_interband_ε2_from_800_to_2500_nm": 17}, "structure": {"cell": {"a": 17.017, "b": 3.861, "c": 7.818, "beta": 104.48}, "sites": [["Sc", "4i", 0.1641, 0, 0.092], ["Sc", "4i", 0.1699, 0, 0.5757], ["Sc", "4i", 0.4966, 0, 0.7567], ["Ge", "2a", 0, 0, 0], ["Si", "4i", 0.3332, 0, 0.6663], ["Se", "2c", 0, 0, 0.5], ["Se", "4i", 0.3335, 0, 0.1665]], "relaxed_in": "r²SCAN", "starting_structure": "a calculated one from the Alexandria database"}, "ground_state": {"method": "r²SCAN", "program": "dft", "energy_above_hull_meV_per_atom": 51, "magnetic_order": "none"}, "notes_on_the_results": {"notes": ["The free electrons' plasma energy is 2.58 eV (2.7 at 50° from a, 2.7 along b and 2.3 at 35° from c). The plasmon is given for light polarised in the direction in which the crystal conducts best. That polarisation's ε₁ first rises through zero at 0.47 eV, but with an ε₂ of 27 that is too damped to count as a plasmon. The lowest zero that is sharp, or has little loss, is the plasmon at 17.45 eV.", "Up to 8 eV, the mean ε₂ of the transitions between bands has local peaks of 17 at 0.6 eV, 18 at 1.4 eV and 8.2 at 5.2 eV. For light polarised in the direction in which the crystal conducts best, the ε₂ of the transitions between bands is already over 1 at 0.3 eV, the lowest energy that is looked at, so no onset is given. A clear window, in which it stays under 1 just above the plasmon, is looked for only where the plasmon lies under 5 eV.", "The absorption of a small sphere of it in water has no strong, clear peak between 0.5 and 5 eV, but rises to 44 μm² per μm³ by 5 eV. The sphere's plasmon needs ε₁ near −3.5 and a small ε₂.", "From 5.41 eV to 6.56 eV, ε₁ is negative for one polarisation and positive for another, and that is the widest of several such stretches. But to count as hyperbolic it has to be larger in size than ε₂ in both, and no such range is 0.05 eV wide. Within that stretch it comes nearest at 6.14 eV, where ε is −1.6 + 7.1i along b and 1.5 + 6.6i at 34° from c."]}, "run_times": {"this_property": ["r²SCAN single point with independent-particle optics (12 atoms, 288 k-points, 144-point k-mesh for the optics, 170 bands, k·p interpolation between the k-points): 54 s on 16 vCPUs (AMD EPYC)."]}}